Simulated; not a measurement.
{"material": "amorphous SiO₂/largely crystalline HfO₂ with an oxide layer of 75% Ba and 25% Gd", "family": "dipole layers between amorphous silica and largely crystalline hafnia", "design": {"dopant": "Gd", "codopant": "Ba", "share": 75}, "added_cations_1e14_per_cm2": {"Ba": 5.44, "Gd": 1.81}, "method": "Learned potentials made this structure. NEP89 quenched the two films, and PET-MAD relaxed them, and then, with every mass set to 25 u, melted the middle of the stack at 5000 K, held it at 3200 K for 4.5 ps, cooled it to 1400 K in 9 ps and then to 100 K, and relaxed it. r²SCAN in VASP at 420 eV (PAW, Γ point, dipole correction) then relaxed it for up to 12 steps, towards 0.12 eV/Å. Atoms tagged 0 stayed where the potentials put them, and those tagged 2 moved as one body. A threshold shift is the vacuum step of a blank, which is the same stack with a layer of HfO₂, less this stack's. The learned potential is poor for open 4f shells, so it melted Y in place of Gd, and only the DFT relaxation tells the two apart. There Gd is trivalent, with its 4f electrons held in the core, so their levels are left out of the gap. Our DFT code has no PAW file of Eu, Gd or Yb with 4f in the core, so VASP calculated these cells. The undoped ones are our DFT code's.", "check_against_measurements": "This method missed its check: for six elements, differences between mean shifts were 0.32 V off, where 0.25 was allowed and predicting no change gives 0.44. That supports a large change's direction, and not its size. The other quantities are unchecked. No measured shift was compared for Ba. Measured with Gd alone, in other stacks: about −0.35 V from a cap of unknown dose, though +0.11 V without the gate's silicon overlayer (Caraveo-Frescas et al., Applied Physics Letters, 2012).", "limits": "There is no silicon channel, gate metal or fixed charge, and the layer was put at the interface by hand. The potentials have no explicit long-range electrostatics. PET-MAD's energies favour large dipoles more than r²SCAN's do, so it probably exaggerates differences between layers. The slab's free faces can set its gap. The melt's height is fixed by an assumed volume for each oxide, which the added thickness mostly repeats.", "note": "This is one small glass. Its step scatters from glass to glass by 0.6 to 1.2 V, depending on the layer, so only the mean of many is a prediction. A state's shares are of its weight inside VASP's PAW spheres, and another division would give other shares.", "zero_of_the_shifts": "The blank only adds HfO₂ to HfO₂, which should shift nothing, yet its vacuum step lies 0.26 ± 0.05 V from that of the stack with no layer, for an unknown cause. So the zero of these shifts is unsure by about that much, and those from the blank were mostly more negative than the measured ones.", "threshold_shift_of_all_cells_V": {"mean": -1.005, "standard_error": 0.079, "cells": 126, "mean_from_the_stack_with_no_layer": -0.74}, "r2SCAN": {"vacuum_step_hafnia_less_silica_eV": 0.137, "slab_gap_eV": 3.472, "highest_filled_state_shares": {"Si": 0.01, "O": 0.94, "Hf": 0.02, "Gd": 0.0, "Ba": 0.03}, "lowest_empty_state_shares": {"Si": 0.41, "O": 0.52, "Hf": 0.03, "Gd": 0.02, "Ba": 0.02}, "threshold_shift_V": -1.378, "largest_force_left_eV_per_angstrom": 0.211, "dopants": {"Ba": {"effective_coordination_number": 5.3, "oxygen_bond_angstrom": 2.692, "share_of_its_oxygens_on_Si": 0.44, "share_of_its_oxygens_on_Hf": 0.56}, "Gd": {"effective_coordination_number": 4.47, "oxygen_bond_angstrom": 2.256, "share_of_its_oxygens_on_Si": 0.5, "share_of_its_oxygens_on_Hf": 0.5}}, "Si_O_Si_bridges": 44, "oxygens_on_one_Si": 9, "O_O_bonds": 0}, "structure_from_the_learned_potentials": {"cell_angstrom": [10.5, 10.5, 30.0], "elements": "Si Si O O O O Si Si O Si Si Si O O Si O O O O O Si Si Si O Si Si O O Si Si O Si O O O O O Si Si O O O O O O O O O O O Si O Si O O O Si O O O Si O O O O O O O O Si Si O O O O O Hf Hf Hf O O O Hf O O O O O Hf O Hf O Hf O O O O Hf O O Hf O Hf Hf Hf O O Hf Hf O Hf O O O O O Hf O O O O O Hf Hf Hf O Hf O Hf O O O O O O Hf O O O O O Hf O Hf O O O O O Gd O Ba Gd Ba O Ba Ba O Ba O Ba", "tags": "11101110100010000010101010011111000100001110011001001010010111100110010111211111121212222121212112221222111211222212111221212112221111222222112111111111111111111", "positions_angstrom": [[2.083, 9.846, 12.762], [8.363, 0.925, 9.441], [1.941, 5.665, 9.772], [2.651, 1.291, 7.407], [5.739, 7.016, 12.364], [8.547, 0.158, 12.526], [5.762, 8.282, 11.303], [8.625, 1.405, 6.297], [9.363, 8.044, 11.747], [2.862, 2.906, 7.337], [1.826, 6.92, 8.69], [10.411, 3.842, 6.248], [8.101, 6.317, 13.363], [6.499, 3.457, 7.571], [7.624, 4.631, 7.615], [4.256, 3.054, 6.416], [7.015, 5.874, 6.791], [8.949, 10.359, 5.875], [0.193, 6.172, 13.091], [7.37, 8.236, 5.749], [9.028, 1.403, 13.533], [3.783, 0.12, 7.444], [1.714, 4.028, 9.757], [3.461, 9.398, 6.413], [9.58, 9.709, 11.69], [7.291, 8.768, 8.955], [8.755, 1.414, 7.941], [1.877, 8.074, 12.802], [9.324, 6.458, 12.266], [9.01, 4.058, 10.027], [9.282, 0.649, 14.924], [6.573, 6.816, 13.758], [2.096, 7.242, 5.544], [6.136, 8.044, 8.065], [7.091, 1.838, 5.811], [1.887, 3.428, 11.266], [9.135, 4.276, 7.16], [0.604, 6.722, 6.031], [6.324, 7.329, 6.602], [3.176, 3.6, 8.796], [2.259, 1.226, 12.832], [0.478, 10.044, 12.397], [8.432, 2.471, 10.192], [7.843, 4.937, 9.178], [9.776, 2.42, 5.666], [7.087, 8.009, 10.365], [1.813, 8.247, 9.621], [1.421, 3.504, 6.831], [3.222, 7.095, 7.867], [0.092, 3.839, 9.456], [3.409, 7.758, 6.389], [8.639, 8.682, 7.996], [1.115, 7.252, 13.997], [4.869, 7.239, 5.88], [4.342, 7.917, 10.494], [10.0, 7.893, 5.766], [8.78, 8.806, 6.348], [2.928, 9.921, 11.354], [7.026, 10.352, 9.203], [9.175, 5.147, 11.27], [1.481, 2.623, 12.748], [2.261, 6.327, 14.693], [10.36, 2.326, 12.989], [5.224, 0.85, 7.22], [3.758, 9.966, 8.905], [2.184, 3.62, 13.818], [5.828, 5.517, 14.396], [0.204, 5.249, 5.411], [0.657, 6.54, 7.649], [3.204, 9.025, 10.076], [5.748, 2.313, 6.699], [9.42, 10.391, 10.185], [2.263, 2.75, 16.84], [5.903, 2.525, 20.849], [7.95, 2.542, 24.584], [8.518, 0.289, 19.885], [7.512, 6.377, 18.848], [5.236, 4.423, 20.373], [4.87, 7.812, 20.444], [3.569, 3.884, 19.364], [6.427, 4.663, 18.756], [2.7, 6.047, 24.577], [10.288, 7.62, 20.389], [10.392, 2.545, 24.527], [3.685, 9.474, 20.72], [7.952, 6.041, 24.579], [2.694, 9.546, 24.581], [10.346, 7.798, 22.57], [9.097, 7.794, 24.156], [0.974, 7.591, 18.819], [6.51, 9.542, 23.056], [1.146, 2.58, 20.895], [9.098, 0.791, 24.159], [1.068, 6.024, 20.952], [7.623, 4.289, 22.767], [5.294, 2.994, 15.387], [6.221, 9.501, 20.934], [3.844, 0.794, 24.157], [5.096, 0.792, 22.572], [7.625, 0.79, 22.771], [2.133, 2.576, 18.812], [5.096, 7.792, 22.57], [3.844, 7.795, 24.154], [3.846, 4.294, 24.158], [10.206, 0.982, 20.413], [8.494, 8.082, 19.757], [0.772, 0.893, 18.72], [1.26, 6.047, 23.051], [7.295, 9.559, 18.975], [6.397, 6.15, 20.907], [6.51, 6.041, 23.055], [7.624, 7.794, 22.769], [5.096, 4.293, 22.574], [10.347, 0.794, 22.571], [0.73, 9.522, 20.771], [10.393, 6.046, 24.524], [2.492, 5.974, 19.12], [8.329, 6.912, 17.098], [0.98, 4.383, 18.805], [2.374, 7.798, 22.762], [2.375, 0.797, 22.765], [6.062, 7.832, 18.733], [6.509, 2.54, 23.057], [6.946, 3.809, 14.782], [1.258, 9.547, 23.051], [9.18, 2.76, 20.036], [4.931, 0.668, 20.461], [10.388, 9.547, 24.526], [1.261, 2.546, 23.053], [2.699, 2.546, 24.582], [3.449, 7.81, 18.924], [5.845, 0.457, 18.743], [9.214, 5.735, 19.777], [6.624, 8.098, 14.704], [5.135, 9.542, 24.524], [9.097, 4.291, 24.154], [5.141, 2.542, 24.53], [5.143, 6.046, 24.53], [7.945, 9.543, 24.589], [2.375, 4.296, 22.767], [3.229, 1.039, 19.479], [10.34, 4.254, 20.474], [10.347, 4.292, 22.568], [2.281, 9.562, 19.158], [2.623, 9.751, 17.283], [8.229, 3.964, 16.15], [3.023, 5.662, 17.236], [7.99, 9.957, 17.197], [7.73, 2.428, 13.557], [3.343, 4.173, 15.684], [0.106, 7.984, 15.031], [10.37, 5.477, 16.573], [8.534, 8.696, 15.673], [1.209, 0.596, 15.791], [2.905, 9.825, 14.186], [3.25, 5.835, 12.247], [4.016, 7.995, 16.315], [5.761, 9.677, 11.987], [4.931, 0.833, 13.471], [3.876, 6.021, 20.616], [7.532, 2.324, 18.098]]}, "structure_after_r2SCAN": {"cell_angstrom": [10.5, 10.5, 30.0], "elements": "Si Si O O O O Si Si O Si Si Si O O Si O O O O O Si Si Si O Si Si O O Si Si O Si O O O O O Si Si O O O O O O O O O O O Si O Si O O O Si O O O Si O O O O O O O O Si Si O O O O O Hf Hf Hf O O O Hf O O O O O Hf O Hf O Hf O O O O Hf O O Hf O Hf Hf Hf O O Hf Hf O Hf O O O O O Hf O O O O O Hf Hf Hf O Hf O Hf O O O O O O Hf O O O O O Hf O Hf O O O O O Gd O Ba Gd Ba O Ba Ba O Ba O Ba", "tags": "11101110100010000010101010011111000100001110011001001010010111100110010111211111121212222121212112221222111211222212111221212112221111222222112111111111111111111", "positions_angstrom": [[2.164, 9.94, 12.768], [8.367, 0.935, 9.452], [1.949, 5.67, 9.758], [2.651, 1.291, 7.407], [5.769, 7.108, 12.395], [8.63, 0.277, 12.54], [5.774, 8.342, 11.303], [8.625, 1.405, 6.297], [9.352, 8.117, 11.802], [2.862, 2.906, 7.337], [1.826, 6.92, 8.69], [10.411, 3.842, 6.248], [8.117, 6.305, 13.352], [6.499, 3.457, 7.571], [7.624, 4.631, 7.615], [4.256, 3.054, 6.416], [7.015, 5.874, 6.791], [8.949, 10.359, 5.875], [0.256, 6.25, 13.057], [7.37, 8.236, 5.749], [9.169, 1.513, 13.54], [3.783, 0.12, 7.444], [1.73, 4.035, 9.763], [3.461, 9.398, 6.413], [9.631, 9.775, 11.717], [7.291, 8.768, 8.955], [8.755, 1.414, 7.941], [1.971, 8.144, 12.763], [9.359, 6.511, 12.273], [9.028, 4.082, 10.038], [9.47, 0.727, 14.902], [6.632, 6.939, 13.776], [2.096, 7.242, 5.544], [6.136, 8.044, 8.065], [7.091, 1.838, 5.811], [1.952, 3.446, 11.252], [9.135, 4.276, 7.16], [0.604, 6.722, 6.031], [6.324, 7.329, 6.602], [3.176, 3.6, 8.796], [2.364, 1.266, 12.849], [0.542, 10.098, 12.393], [8.428, 2.494, 10.181], [7.843, 4.937, 9.178], [9.776, 2.42, 5.666], [7.091, 8.008, 10.36], [1.816, 8.254, 9.611], [1.421, 3.504, 6.831], [3.222, 7.095, 7.867], [0.106, 3.841, 9.459], [3.409, 7.758, 6.389], [8.639, 8.682, 7.996], [1.213, 7.323, 13.956], [4.869, 7.239, 5.88], [4.353, 7.946, 10.505], [10.0, 7.893, 5.766], [8.78, 8.806, 6.348], [2.935, 9.99, 11.318], [7.026, 10.352, 9.203], [9.217, 5.212, 11.242], [1.622, 2.683, 12.757], [2.354, 6.384, 14.638], [10.498, 2.425, 13.004], [5.224, 0.85, 7.22], [3.758, 9.966, 8.905], [2.387, 3.692, 13.77], [5.871, 5.689, 14.489], [0.204, 5.249, 5.411], [0.657, 6.54, 7.649], [3.202, 9.043, 10.088], [5.748, 2.313, 6.699], [9.433, 10.414, 10.19], [2.45, 3.032, 16.838], [6.076, 2.842, 20.783], [8.116, 2.864, 24.512], [8.711, 0.597, 19.756], [7.657, 6.689, 18.828], [5.402, 4.738, 20.328], [5.026, 8.127, 20.404], [3.737, 4.187, 19.345], [6.581, 4.982, 18.712], [2.866, 6.368, 24.506], [10.449, 7.93, 20.32], [10.557, 2.866, 24.455], [3.864, 9.805, 20.678], [8.118, 6.362, 24.507], [2.859, 9.867, 24.509], [10.511, 8.119, 22.498], [9.262, 8.116, 24.084], [1.109, 7.858, 18.751], [6.675, 9.863, 22.984], [1.31, 2.899, 20.834], [9.263, 1.113, 24.087], [1.232, 6.338, 20.89], [7.788, 4.61, 22.695], [5.524, 3.15, 15.38], [6.389, 9.825, 20.876], [4.009, 1.115, 24.085], [5.261, 1.114, 22.5], [7.79, 1.111, 22.699], [2.308, 2.889, 18.807], [5.262, 8.113, 22.498], [4.009, 8.116, 24.082], [4.012, 4.616, 24.086], [10.366, 1.295, 20.352], [8.651, 8.382, 19.708], [0.962, 1.208, 18.684], [1.426, 6.368, 22.979], [7.439, 9.856, 18.94], [6.563, 6.47, 20.851], [6.676, 6.362, 22.984], [7.789, 8.115, 22.697], [5.261, 4.614, 22.502], [10.513, 1.115, 22.499], [0.901, 9.827, 20.698], [10.558, 6.368, 24.452], [2.653, 6.283, 19.105], [8.45, 7.177, 17.066], [1.159, 4.686, 18.775], [2.539, 8.119, 22.69], [2.54, 1.118, 22.693], [6.203, 8.137, 18.699], [6.674, 2.861, 22.985], [7.123, 4.008, 14.731], [1.423, 9.868, 22.979], [9.362, 3.066, 19.991], [5.1, 0.99, 20.415], [10.553, 9.868, 24.454], [1.426, 2.867, 22.981], [2.864, 2.867, 24.51], [3.573, 8.122, 18.929], [5.994, 0.757, 18.701], [9.385, 6.035, 19.696], [6.75, 8.282, 14.622], [5.3, 9.863, 24.452], [9.262, 4.612, 24.082], [5.306, 2.863, 24.458], [5.308, 6.367, 24.458], [8.111, 9.864, 24.517], [2.54, 4.617, 22.695], [3.41, 1.352, 19.43], [10.501, 4.57, 20.422], [10.512, 4.613, 22.496], [2.462, 9.907, 19.142], [2.787, 10.031, 17.258], [8.396, 4.156, 16.09], [3.21, 5.957, 17.23], [7.989, 10.194, 17.109], [7.893, 2.553, 13.581], [3.556, 4.43, 15.667], [0.231, 8.066, 14.991], [10.504, 5.746, 16.62], [8.674, 8.952, 15.598], [1.399, 0.892, 15.8], [3.008, 9.871, 14.183], [3.322, 5.868, 12.225], [4.175, 8.238, 16.339], [5.785, 9.769, 11.917], [5.123, 0.816, 13.646], [4.055, 6.329, 20.565], [7.641, 2.622, 18.092]]}, "run_times": ["melt and quench of 2 cells with the learned potential PET-MAD, 64 runs (161 atoms): 1,948 to 7,378 s each on 4 vCPUs (AMD EPYC, Intel Xeon).", "r²SCAN relaxation in VASP, 126 runs (161 atoms): 1,208 to 7,001 s each on 16 vCPUs (AMD EPYC, Intel Xeon).", "HSE06 single point in VASP, 4 runs (161 atoms): 1,937 to 2,268 s each on 16 vCPUs (AMD EPYC)."]}